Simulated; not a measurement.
{"formula": "MgSiSe3", "space_group": "P2_1/c", "property": "spin–orbit splittings at the band edges", "method": {"name": "r²SCAN with spin–orbit coupling", "program": "dft", "known_error": "In our tests on 11 semiconductors with no atom heavier than tellurium, r²SCAN's split-off energies were typically 5% under the measured ones (in Carrier and Wei, arXiv:cond-mat/0403409), while its gaps are usually too narrow, and its spin splittings have had only one test against measurement (Sakano et al., arXiv:1205.3005)."}, "notes": ["The bands, and so the gap, were made self-consistent with spin–orbit coupling, with no atom moved.", "The crystal has an inversion, which with time reversal keeps every level twofold, so no band's spins are split.", "Coordinates of k are in the reciprocal axes of the conventional cell.", "The remaining notes are on the crystal's structure and ground state.", "The gap in r²SCAN+rVV10 is typically 20 to 30% too narrow, by our tests."], "values": {"r²SCAN_gap_without_the_coupling_eV": 2.25, "r²SCAN_gap_with_the_coupling_eV": 2.25, "valence_top_at": "zone-boundary point k = (0.5, 0, 0)", "conduction_bottom_at": "near k = (0, 0.25, 0)", "valence_spin_splitting_meV": 0, "valence_spin_splitting_coefficient_α_eV_Å": 0, "conduction_spin_splitting_meV": 0, "conduction_spin_splitting_coefficient_α_eV_Å": 0}, "structure": {"cell": {"a": 6.73, "b": 6.97, "c": 11.86, "beta": 113.36}, "sites": [["Mg", "4e", 0.2513, 0.152, 0.2311], ["Si", "4e", 0.1336, 0.6069, 0.1225], ["Se", "4e", 0.1204, -0.0046, 0.7979], ["Se", "4e", 0.2184, 0.1546, 0.5248], ["Se", "4e", 0.3786, 0.6652, 0.6407]], "relaxed_in": "r²SCAN+rVV10", "starting_structure": "a calculated one from the Alexandria database"}, "ground_state": {"method": "r²SCAN+rVV10", "program": "dft", "energy_above_hull_meV_per_atom": 94, "magnetic_order": "none"}, "notes_on_the_results": {"notes": ["Without the coupling, neither edge is a threefold level that lies clear of the other bands, so no split-off energy is given."]}, "run_times": {"this_property": ["r²SCAN single point (20 atoms, 24 k-points): 18 s on 4 vCPUs (AMD EPYC).", "r²SCAN single point (20 atoms, 90 k-points): 12 s on 16 vCPUs (AMD EPYC).", "r²SCAN single point with band energies, 3 runs (20 atoms, 24 k-points): from 10 s (bands at 16 k-points) to 17 s (bands at 76 k-points) on 16 vCPUs (AMD EPYC), summing to 38 s.", "r²SCAN+SOC single point with band energies (20 atoms, 24 k-points, with a search for the band edges over many further k-points): 26 s on 16 vCPUs (AMD EPYC).", "Together these used 21 vCPU-minutes."]}}